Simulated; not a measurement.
{"formula": "LuNi4Cd", "space_group": "F-43m", "property": "surface energy and work function", "of": {"face": "(1 0 0)", "termination": "half a plane of Lu, with 2 Ni at 0.86 Å beneath it as cut"}, "method": {"name": "r²SCAN on a slab", "program": "dft", "known_error": "In our r²SCAN tests, work functions were 0.2 eV too low on average and up to 0.7 (37 faces of 16 crystals), and five elements' mean surface energies within 21% of measurement; compounds' are untested."}, "notes": ["The slab has no spin, so any moment that Ni would take up at the face is left out.", "The surface stress is rough: in our test on one face of a metal, it went from 0.8 to 1.9 N/m with the mesh and the thickness.", "The cut leaves half of one plane on each side, and a face that ends in a whole plane can have very different values.", "The cut breaks 25.2 Lu–Ni (2.86 Å), 16.8 Ni–Cd (2.86 Å), 16.8 Ni–Ni (2.42 Å) and 8.4 Lu–Cd (2.99 Å) bonds per nm², for the two new faces together.", "The slab is bare and stoichiometric. A learned potential (PET-OMat) chose its cut and starting positions, from which r²SCAN relaxed it. A reconstruction may have been missed, and no other thickness was tried."], "caution": "The crystal's structure or ground state is in some doubt; see the notes after the results.", "structure": {"cell": {"a": 6.901}, "sites": [["Lu", "4a", 0, 0, 0], ["Ni", "16e", 0.6242, 0.6242, 0.6242], ["Cd", "4c", 0.25, 0.25, 0.25]], "relaxed_in": "r²SCAN", "starting_structure": "a calculated one from the Materials Project", "slab": {"atoms": 36, "thickness_A": 10.4, "surface_cell": {"a": 6.9, "b": 6.9, "gamma": 90.0}}}, "values": {"surface_energy_J_per_m2": 2.02, "work_function_eV": 3.41, "tensile_surface_stress_averaged_over_directions_N_per_m": 1.6, "outer_atoms_move_out_from_slab_middle_A": {"Lu": -0.26}}, "ground_state": {"method": "r²SCAN", "program": "dft", "energy_above_hull_meV_per_atom": 0, "magnetic_order": "none", "kind_of_order_is_decided_in_this_method": false}, "notes_on_the_results": {"notes": ["Another cut of this face gives 2.06 J/m², as the mean of its two sides.", "Another cut of this face gives 2.0 J/m².", "The remaining notes are on the crystal's structure and ground state.", "A rougher run with a net moment of 1 μB held in the primitive cell lay 6.2 meV per atom lower, so a state with moments probably lies lower."]}, "run_times": {"this_property": ["The learned potential PET-OMat, first guess at the structure, which DFT may not use (6 atoms): 13 s on 4 vCPUs (AMD EPYC).", "The learned potential PET-OMat, screening and relaxations of candidate slabs, 3 runs (at most 96 atoms): from 29 s (1 face) to 3.2 min (7 faces) on 16 vCPUs, summing to 4.2 min.", "r²SCAN relaxation in a fixed cell, 8 runs (cell with vacuum, 4 steps): from 17 s (18 atoms, 64 k-points) to 2.6 min (60 atoms, 24 k-points) on 16 vCPUs, summing to 11 min.", "r²SCAN single point, 11 runs: from 21 s (18 atoms, 144 k-points, cell with vacuum) to 4.3 min (60 atoms, 48 k-points, cell with vacuum) on 16 vCPUs, summing to 19 min.", "r²SCAN single point, 3 runs (6 atoms): from 70 s (2,448 k-points) to 2.1 min (2,592 k-points) on 4 vCPUs (AMD EPYC), summing to 4.7 min.", "Together these used 9.5 vCPU-hours.", "These runs were for 8 cuts of its faces together."]}}